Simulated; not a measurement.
{"formula": "K2CeSi6O15", "space_group": "C2/c", "property": "elastic stiffness", "method": {"name": "r²SCAN, from the stresses under strains of about 1% with the atoms relaxed, at 0 K", "program": "dft", "known_error": "In our tests of r²SCAN on semiconductors and insulators without moments, the bulk modulus was typically 6% from the measured one (167 crystals), and the shear modulus 4%, mostly too high (57)."}, "notes": ["The constants are the independent ones, in Voigt's notation, with x along a and y in the plane of a and b.", "The first three moduli are a polycrystal's, as Hill's means of Reuss's and Voigt's bounds, and they give the sound speeds and the Debye temperature. The hydrostatic bulk modulus is a single crystal's, in the limit of zero pressure. The minimum conductivity is Cahill's estimate of what vibrations alone would carry in the same solid fully disordered, at high temperature, and isn't the crystal's.", "An elastically stable crystal can still have unstable vibrations.", "The remaining notes are on the crystal's structure and ground state.", "The gap in r²SCAN is typically 20 to 30% too narrow, by our tests."], "caution": "Some of these results are doubtful; see the notes after them.", "structure": {"cell": {"a": 17.609, "b": 8.726, "c": 11.868, "beta": 132.15}, "sites": [["K", "8f", 0.0771, 0.1749, -0.0013], ["Ce", "4e", 0, 0.166, 0.25], ["Si", "8f", 0.0958, 0.4673, 0.7732], ["Si", "8f", 0.1651, 0.2618, 0.6444], ["Si", "8f", 0.225, 0.0307, 0.8777], ["O", "4e", 0, 0.6067, 0.25], ["O", "8f", 0.0809, 0.3527, 0.2426], ["O", "8f", 0.0916, 0.149, 0.5027], ["O", "8f", 0.0952, 0.3727, 0.6548], ["O", "8f", 0.1064, 0.021, 0.7929], ["O", "8f", 0.202, 0.4245, 0.9436], ["O", "8f", 0.2364, 0.3695, 0.6372], ["O", "8f", 0.2443, 0.1648, 0.8027]], "relaxed_in": "r²SCAN", "starting_structure": "a measured one from the Crystallography Open Database"}, "values": {"bulk_modulus_GPa": 45.8, "shear_modulus_GPa": 19.6, "young_modulus_GPa": 51.5, "poisson_ratio": 0.31, "elastically_stable": true, "elastic_constants_GPa": {"C11": 74.6, "C12": 25.3, "C13": 20.9, "C22": 75.2, "C23": 36.8, "C33": 104, "C44": 4.7, "C55": 30.6, "C66": 33.1, "C15": 0.8, "C25": 7.6, "C35": -2.6, "C46": -0.4}, "density_g_per_cm3": 3.08, "hydrostatic_bulk_modulus_GPa": 45.1, "bulk_modulus_bounds_GPa": [45.1, 46.6], "shear_modulus_bounds_GPa": [14.2, 25.0], "universal_anisotropy_index": 3.9, "bulk_over_shear_modulus": 2.34, "young_moduli_along_x_y_z_GPa": [65.2, 55.4, 83.3], "linear_compressibilities_along_x_y_z_per_TPa": [9.36, 7.93, 4.9], "longitudinal_sound_speed_km_per_s": 4.84, "transverse_sound_speed_km_per_s": 2.52, "mean_sound_speed_km_per_s": 2.82, "debye_temperature_K": 348, "minimum_lattice_thermal_conductivity_W_per_m_K": 0.94}, "ground_state": {"method": "r²SCAN", "program": "dft", "energy_above_hull_meV_per_atom": 0, "magnetic_order": "none"}, "notes_on_the_results": {"notes": ["The crystal is so anisotropic that its polycrystal's shear modulus, and what follows from that, is only a rough guide."]}, "run_times": {"this_property": ["r²SCAN relaxation in a fixed cell for the elastic constants, 9 runs (48 atoms, 36 k-points): from 14 s (2 steps) to 2.5 min (6 steps) on 16 vCPUs, summing to 11 min."]}}